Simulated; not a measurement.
{"formula": "CH3CoNa3O7P2", "space_group": "P2_1/m", "property": "relaxed structure and formation energy", "method": {"name": "r²SCAN+rVV10", "program": "dft", "known_error": "On molecular and organic crystals with hydrogen in our tests, none with a Hubbard U, it put 14 formation energies 0.1 eV per atom below their measured enthalpies, and made volumes 5% too small, on average. Its competing phases and elements may have used any of our builds. Put on one zero, their energies agreed within 0.13 meV per atom in nine of ten, but about one magnetic run in fifty ended in another state."}, "notes": ["The hull is built from a list of measured and predicted phases of these elements, in the same method. Most of those were relaxed by a learned potential and then loosely by DFT, which in a few left the potential's cell as it was.", "In our tests the cohesive energies of 22 transition metals missed by 0.4 eV per atom on average, and a compound carries its elements' errors in proportion.", "An organic compound can lie far above the hull and still keep, since its bonds change only over high barriers.", "The groups are judged by their atoms' distances, and leave out bonds to metals.", "A label such as Na1 counts that element's sites, in the structure's order.", "Without a U, the gap in r²SCAN+rVV10 of a compound with moments on an open d shell can be several times too narrow.", "r²SCAN+rVV10 can choose the wrong magnetic order, or give one to a crystal that really has none."], "values": {"formation_energy_eV_per_atom": -1.724, "energy_above_hull_meV_per_atom": 74, "cohesive_energy_eV_per_atom": 4.67, "band_gap_eV": 1.78, "gap_is_direct": false, "least_direct_gap_eV": 1.81, "density_g_per_cm3": 2.74, "volume_Å3_per_atom": 11.3, "magnetic_order": "antiferromagnetic", "kind_of_order_is_decided_in_this_method": true, "net_moment_μB_per_formula_unit": 0.0, "covalent_groups_of_non_metals_per_formula_unit": {"OH": 1, "CH2O6P2": 1}, "dimensions_of_bonding": 3, "is_polar": false, "nearest_neighbours_Å": {"H–O": 0.96, "H–C": 1.09, "P–O": 1.53, "Co–O": 2.0, "Na–O": 2.22}, "neighbours": {"Na1": "5 O at 2.22 to 2.45 Å", "Na2": "5 O (4 at 2.23 to 2.28 and 1 at 2.95 Å) [1 more O at 3.53 Å]", "Co": "6 O (2 at 2.00, 2 at 2.15 and 2 at 2.21 Å) [CoO₆ octahedron, uneven bonds, angles 86 to 94°]", "H1": "1 O at 0.96 Å", "H2": "1 C at 1.09 Å", "C": "2 H at 1.09 Å (106° apart) and 2 P at 1.81 and 1.82 Å (P–C–P 117°)", "P1 and P2": "3 O at 1.53 to 1.54 Å and 1 C at 1.81 to 1.82 Å", "O1": "1 H at 0.96 Å, 2 Co at 2.00 Å and 1 Na at 2.22 Å", "O2 and O3": "1 P at 1.53 Å and 3 Na at 2.23 to 2.33 Å", "O4": "1 P at 1.53 Å, 1 Co at 2.21 Å and 2 Na at 2.26 and 2.95 Å", "O5": "1 P at 1.54 Å, 1 Co at 2.15 Å and 2 Na at 2.28 and 2.45 Å"}, "shortest_distances_of_other_pairs_Å": {"Na–Na": 3.11, "Na–P": 3.13, "Na–Co": 3.24, "Co–Co": 3.65}, "lowest_mixture_of_other_formulas": [{"formula": "Na5P3O10", "space_group": "C2/c", "share_of_atoms": 0.529, "formation_energy_eV_per_atom": -2.451, "structure_is_from": "the Materials Project"}, {"formula": "CH4", "space_group": "I-43m", "share_of_atoms": 0.221, "formation_energy_eV_per_atom": -0.258, "structure_is_from": "the Materials Project"}, {"formula": "NaCoPO4", "space_group": "Pnma", "share_of_atoms": 0.206, "formation_energy_eV_per_atom": -2.151, "structure_is_from": "the Materials Project"}, {"formula": "Co", "share_of_atoms": 0.029}, {"formula": "C", "share_of_atoms": 0.015}], "energy_above_that_mixture_meV_per_atom": 74}, "structure": {"cell": {"a": 7.588, "b": 7.291, "c": 7.862, "beta": 117.97}, "sites": [["Na", "2e", 0.382, 0.25, 0.2731], ["Na", "4f", 0.2005, 0.002, 0.4731], ["Co", "2a", 0, 0, 0], ["H", "2e", 0.121, 0.25, 0.8796], ["H", "4f", 0.4738, 0.13, 0.9545], ["C", "2e", 0.5645, 0.25, 0.9637], ["P", "2e", 0.6032, 0.25, 0.7536], ["P", "2e", 0.7851, 0.25, 0.1979], ["O", "2e", 0.1035, 0.25, -0.0066], ["O", "2e", 0.3977, 0.25, 0.5763], ["O", "2e", 0.7068, 0.25, 0.3456], ["O", "4f", 0.095, 0.5748, 0.7827], ["O", "4f", 0.2826, 0.5733, 0.2381]], "relaxed_in": "r²SCAN+rVV10", "before_relaxation": {"source": "a measured one from the Crystallography Open Database", "space_group": "P2_1/m", "cell": {"a": 7.789, "b": 7.329, "c": 7.957, "beta": 118.65}, "sites": [["Na", "2e", 0.3909, 0.25, 0.2745], ["Na", "4f", 0.2016, 0.0036, 0.4745], ["Co", "2a", 0, 0, 0], ["H", "2e", 0.133, 0.25, 0.9173], ["H", "4f", 0.4981, 0.1516, 0.9598], ["C", "2e", 0.5719, 0.25, 0.9627], ["P", "2e", 0.6085, 0.25, 0.7533], ["P", "2e", 0.7886, 0.25, 0.196], ["O", "2e", 0.1074, 0.25, 0.0006], ["O", "2e", 0.4051, 0.25, 0.5764], ["O", "2e", 0.7102, 0.25, 0.3389], ["O", "4f", 0.0949, 0.5764, 0.7841], ["O", "4f", 0.2798, 0.5755, 0.237]]}}, "measured": ["Measured at an unlisted temperature: a = 7.789 Å, b = 7.329 Å, c = 7.957 Å and β = 118.65° (Distler et al., Journal of the Chemical Society, Dalton Transactions, 1999; COD 7027216). The relaxed volume is 3.6% smaller. In the measured cell, the relaxed fractional coordinates put every atom but H within 0.07 Å of its measured place, and every H within 0.27 Å. A measured place of H is often rough, above all where it was found with X-rays, which hardly see H and put it too near the atom that it is bonded to."], "notes_on_the_results": {"notes": ["DFT reaches this structure both by itself and after a learned potential has taken the relaxation's first steps. No distortion of lower symmetry was looked for, except any that an order of spins or orbitals brings, so the crystal may be unstable against one.", "Through its 5 O, Na1 shares edges with 2 Na and 2 Co, and corners with 2 Na (Na–O–Na 98°) and 4 P. Through its 5 O, Na2 shares edges with 2 Na, 1 Co and 1 P, and corners with 3 Na (Na–O–Na 98 to 111°), 1 Co and 3 P. Through its 6 O, Co shares edges with 4 Na, and corners with 2 Na, 2 Co (Co–O–Co 132°) and 4 P. Through its 1 C and 3 O, P1 shares corners with 7 Na, 2 Co and 1 P (P–C–P 117°). Through its 1 C and 3 O, P2 shares edges with 2 Na, and corners with 3 Na, 2 Co and 1 P (P–C–P 117°).", "The formation energy is relative to bcc Na, ferromagnetic fcc Co (lower in r²SCAN+rVV10 than its usual form), H₂ molecules, graphite, black P (measured enthalpies usually start from red P or else from white P, which lies higher) and O₂ molecules.", "No other structure of this formula was found to lie lower.", "The band gap is indirect, from the zone-boundary point k = (0.5, 0, −0.5) to the zone-boundary point k = (0, 0.5, 0.5). The least direct gap lies at the zone-boundary point k = (0.5, 0, 0). Here k is in the reciprocal axes of the conventional cell."]}, "run_times": {"relaxation_and_ground_state": ["The learned potential PET-OMat, first guess at the structure, which DFT may not use (34 atoms): 17 s on 4 vCPUs (AMD EPYC).", "r²SCAN+rVV10 single point, 22 runs: from 7 s (34 atoms, 36 k-points, light settings) to 53 s (34 atoms, 5×5×5 k-mesh, spin-polarised) on 16 vCPUs (AMD EPYC), summing to 8.4 min.", "r²SCAN+rVV10 relaxation, 3 runs (34 atoms, spin-polarised): from 23 s (16 k-points, 7 steps) to 80 s (5×5×5 k-mesh, 5 steps) on 16 vCPUs (AMD EPYC), summing to 2.3 min.", "r²SCAN+rVV10 single point with band energies, 2 runs (34 atoms, 5×5×5 k-mesh, spin-polarised): 70 s (bands at 62 k-points) and 74 s (bands at 109 k-points) on 16 vCPUs (AMD EPYC).", "Together these used 3.5 vCPU-hours."]}}